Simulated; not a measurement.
{"formula": "KAlSb4", "space_group": "Pnma", "property": "electric field gradients and quadrupole couplings", "method": {"name": "r²SCAN+rVV10", "program": "dft", "known_error": "In our tests on 74 crystals, 83 quadrupole couplings of various elements lay typically 10% from the measured ones, and within 25% four times in five, though small ones can be far off."}, "notes": ["The gradients are for atoms at rest. Vzz is the tensor's principal value of largest size. A coupling is the size of eQVzz/h, for the isotope's tabulated quadrupole moment Q (Stone, IAEA, INDC(NDS)-0833, 2021). A site's number counts its element's sites in the structure's order.", "Spin–orbit coupling is left out, which can move the gradients at and beside Sb. In our tests it moved some heavy elements' by next to nothing, and Bi's in Bi₂Se₃ by over half.", "The remaining notes are on the crystal's structure and ground state.", "Without spin–orbit coupling, a narrow gap in r²SCAN+rVV10 of a compound of Sb, Te, Hg or Tl can be too wide as well as too narrow."], "caution": "Some of these results are doubtful; see the notes after them.", "structure": {"cell": {"a": 10.4, "b": 4.229, "c": 17.908}, "sites": [["K", "4c", 0.1797, 0.25, 0.0661], ["Al", "4c", 0.315, 0.25, 0.8689], ["Sb", "4c", 0.0344, 0.25, 0.5504], ["Sb", "4c", 0.3333, 0.25, 0.4005], ["Sb", "4c", 0.3818, 0.25, 0.7244], ["Sb", "4c", 0.4353, 0.25, 0.253]], "relaxed_in": "r²SCAN+rVV10", "starting_structure": "a calculated one from the Materials Project"}, "values": {"sites": {"K": {"Vzz_1e21_V_per_m2": 0.3, "asymmetry": 0.83, "isotope": "39K", "quadrupole_coupling_size_MHz": 0.443, "highest_NQR_line_MHz": 0.246}, "Al": {"Vzz_1e21_V_per_m2": 0.22, "asymmetry": 0.2, "isotope": "27Al", "quadrupole_coupling_size_MHz": 0.767, "highest_NQR_line_MHz": 0.228}, "Sb1": {"Vzz_1e21_V_per_m2": -35.7, "asymmetry": 0.28, "Vzz_axis": "at 21° to its shortest bond (to Al)", "isotope": "121Sb", "quadrupole_coupling_size_MHz": 469, "highest_NQR_line_MHz": 139}, "Sb2": {"Vzz_1e21_V_per_m2": 30.6, "asymmetry": 0.36, "Vzz_axis": "towards a neighbouring Sb", "isotope": "121Sb", "quadrupole_coupling_size_MHz": 402, "highest_NQR_line_MHz": 118}, "Sb3": {"Vzz_1e21_V_per_m2": -35.3, "asymmetry": 0.23, "Vzz_axis": "along c", "isotope": "121Sb", "quadrupole_coupling_size_MHz": 463, "highest_NQR_line_MHz": 138}, "Sb4": {"Vzz_1e21_V_per_m2": -14.3, "asymmetry": 0.08, "Vzz_axis": "at 58° to its shortest bond (to Sb)", "isotope": "121Sb", "quadrupole_coupling_size_MHz": 188, "highest_NQR_line_MHz": 56.3}}}, "ground_state": {"method": "r²SCAN+rVV10", "program": "dft", "energy_above_hull_meV_per_atom": 0, "magnetic_order": "none"}, "notes_on_the_results": {"notes": ["By Löwdin's projections, Sb1's p orbital along the axis of Vzz holds 1.41 electrons, and the two across it 1.02 each on average; Sb2's p orbital along the axis of Vzz holds 1.02 electrons, and the two across it 1.34 each on average; Sb3's p orbital along the axis of Vzz holds 1.41 electrons, and the two across it 1.03 each on average. These counts move charge from anions to cations, so they compare only between sites with like neighbours, and to about 0.03 electron. In our tests such counts followed large changes of a gradient, but not always those of about 10%.", "Where the asymmetry is near 1, Vzz's sign and axis say little."]}, "run_times": {"this_property": ["r²SCAN+rVV10 single point with electric field gradients (24 atoms, 60 k-points): 16 s on 16 vCPUs (AMD EPYC).", "r²SCAN+rVV10 single point (24 atoms, 60 k-points): 32 s on 16 vCPUs (AMD EPYC).", "Together these used 13 vCPU-minutes."]}}